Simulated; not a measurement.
{"what": "Decomposition of H2O in the gas", "formula": "H2O", "about": "The first step by which one uncharged molecule falls into two, in the gas, which competes with atomic layer deposition. Routes of several steps, chains of radicals, reactions between molecules and those on surfaces weren't searched, and any of them can be far faster. The molecule is a precursor, a co-reactant or a possible by-product of a cycle that deposits a conductor, and may never have been made. Formulas show which atoms are joined, and no multiple bonds.", "method": {"program": "The DFT code, in Gaussian basis sets, with all electrons and scalar relativity (X2C), but for the values that are marked as in plane waves.", "search": "The learned potential OrbMol-v2 searched each species' shapes, conformers and spins. It also ranked the breaking of every bond outside a ring, and the usual eliminations, in which an atom or group moves through a ring of up to six to another that then leaves. It sought the saddles of up to six with low products. DFT followed the loss of each ligand from a metal, and what the potential found likeliest of the rest. Retro-ene steps, those that break two bonds of a ring, and most within one alkyl group weren't searched.", "structures": "The lowest few forms of each low spin, and the saddles, were relaxed in PBE0-D3(BJ), which also gave the harmonic vibrations. That used x2c-TZVPPall on C and H, and the energies' basis on other atoms.", "energies": "Single points on those structures, each with a search for lower electronic states, in x2c-TZVPPall (quadruple zeta from K on) with added diffuse functions, and with no counterpoise correction. Open shells are unrestricted, and so is a singlet where that lowers it. Each species has the spin that is lowest in ωB97M-V, which is the main method, and a saddle has the molecule's. ωB97M(2) is a double hybrid, which can fail badly for a partly filled d shell.", "CCSD(T)": "On restricted Hartree–Fock orbitals, in x2c-TZVPPall, plus MP2's change on going to x2c-QZVPPall with added diffuse functions. Hf to Hg instead have cc-pwCVTZ-PP and cc-pwCVQZ-PP, with core potentials. The valence is correlated, with any shells just under it. It isn't extrapolated to a complete basis.", "plane_waves": "Four functionals that are used on metals' surfaces are shown for comparison, and enter no rate. They are PAW single points on the same structures and spins, with 10 Å or more between periodic images, and cutoffs centred on 510 or 570 eV. RPBE has no dispersion, and optB88-vdW is close kin to rev-vdW-DF2, so their agreement shows little.", "thermal_terms": "An ideal gas of rigid rotors with unscaled harmonic vibrations, in one conformer. The entropy of modes under about 100 cm⁻¹ is damped by Grimme's formula. All the methods share these terms, and the spin–orbit shift.", "charges_and_bond_orders": "Intrinsic charges come from the DFT code's own form of intrinsic atomic orbitals, and bond orders are Wiberg–Mayer indices in similar orbitals.", "rates": "A channel with a saddle has transition-state theory's rate, with no tunnelling. One without is a rough ceiling, as no path was calculated: the equilibrium constant, times the rate at which its products would rejoin at every collision of hard spheres 5 Å across. That ceiling and kT/h cap every channel. A barrier to rejoining, a change of spin or the need to line up can make the real rate lower by powers of ten. Each is then slowed to 100 Pa of N2 by Lindemann and Hinshelwood's formula, with strong collisions and harmonic states. They're forward rates alone, and an error of 10 kJ/mol changes one 8-fold at 300 °C. The shared entropies' error can be tenfold too, and isn't in the spread."}, "check_against_measurements": "On 36 measured main-group bond enthalpies (nearly all to H, halogens or alkyls, and none of them to Ga or In), ωB97M-V is off by a mean of 10 kJ/mol (3.1%), and passes the marks that were set beforehand. Those had too few cases like this molecule's fastest channel to check it. Against 5 measured rates of silanes' and aluminium alkyls' eliminations at high pressure, the rates were off by a mean factor of 18.1 in ωB97M-V, 19.8 in PBE0-D3(BJ) and 86.0 in r²SCAN-D4. As free-energy barriers, in ωB97M-V, 8 differences between them of over 0.2 eV (0.68 on average) were 29% off, and 100% had the right sign. So ωB97M-V missed our pass mark (tenfold, with differences under 50% off and 85% right in sign). No transition metal's rate was checked, nor the slowing at low pressure.", "searched": {"starts_of_the_molecule": 8, "channels_ranked_by_the_learned_potential": 1, "saddles_sought": 0, "saddles_that_it_found": 0}, "channels": [{"reaction": "H2O → OH + H", "how": "a covalent bond breaks", "products_less_the_molecule": {"enthalpy_at_298_K_kJ_per_mol": {"ωB97M-V": 491.3, "PBE0-D3(BJ)": 479.1, "r²SCAN-D4": 478.9, "ωB97M(2)": 493.4, "CCSD(T)": 493.8}, "agreement": "They agree on its sign, and span 15 kJ/mol, or 3% of ωB97M-V's.", "the_same_in_plane_waves": {"rev-vdW-DF2": 503.0, "r²SCAN+rVV10": 479.3, "optB88-vdW": 493.8, "RPBE": 474.0}, "spin–orbit_shift_within_those_kJ_per_mol (only degenerate radicals' and atoms' first-order lowering)": -0.8, "PBE0-D3(BJ)_entropy_at_298_K_and_1_bar_J_per_mol_K": 110}, "ceiling_on_the_forward_rate_at_300_°C": {"log10_per_s_in_100_Pa_of_N2": {"ωB97M-V": -36.0, "PBE0-D3(BJ)": -35.0, "r²SCAN-D4": -34.9, "ωB97M(2)": -36.3, "CCSD(T)": -36.3}, "in_ωB97M-V": {"at_high_pressure": {"log10_per_s": -28.3, "Arrhenius_energy_kJ_per_mol": 493, "log10_of_the_prefactor_per_s": 16.6}, "log10_of_the_share_of_10_Pa_of_this_reactant_that_this_step_alone_would_split_at_equilibrium": -17.4}}}], "these_channels_together": {"conditions": "10 Pa of the vapour in 100 Pa of N2. In ωB97M-V at 300 °C the fastest is H2O → OH + H, which has only a ceiling. It's for single molecules, with no oligomer counted.", "fastest_of_them_at_300_°C": "the same in every method", "log10_of_the_ceiling_on_the_forward_rate_per_s": {"100 °C": {"ωB97M-V": -59.8, "PBE0-D3(BJ)": -58.2, "r²SCAN-D4": -58.1, "ωB97M(2)": -60.2, "CCSD(T)": -60.2}, "200 °C": {"ωB97M-V": -45.4, "PBE0-D3(BJ)": -44.1, "r²SCAN-D4": -44.1, "ωB97M(2)": -45.7, "CCSD(T)": -45.7}, "300 °C": {"ωB97M-V": -36.0, "PBE0-D3(BJ)": -35.0, "r²SCAN-D4": -34.9, "ωB97M(2)": -36.3, "CCSD(T)": -36.3}, "400 °C": {"ωB97M-V": -29.4, "PBE0-D3(BJ)": -28.5, "r²SCAN-D4": -28.5, "ωB97M(2)": -29.6, "CCSD(T)": -29.6}}, "spread_across_methods_in_powers_of_ten": {"100 °C": 2.1, "200 °C": 1.6, "300 °C": 1.4, "400 °C": 1.2}, "°C_at_which_the_ceiling_on_the_forward_rate_reaches_0.01_per_s": {"ωB97M-V": "over 800", "PBE0-D3(BJ)": "over 800", "r²SCAN-D4": "over 800", "ωB97M(2)": "over 800", "CCSD(T)": "over 800"}, "°C_at_which_H2O → OH + H_alone_would_split_1%_of_10_Pa_of_its_reactant_at_equilibrium": {"ωB97M-V": "over 800", "PBE0-D3(BJ)": "over 800", "r²SCAN-D4": "over 800", "ωB97M(2)": "over 800", "CCSD(T)": "over 800"}}, "species": [{"species": "H2O", "spin_in_ωB97M-V": "singlet", "in_PBE0-D3(BJ)": {"bond_lengths_Å": {"O–H": [0.96]}, "dipole_moment_D": 1.86, "highest_filled_level_eV": -9.07, "orbital_gap_eV": 8.68, "zero_point_energy_kJ_per_mol": 56.7, "entropy_at_298_K_J_per_mol_K": 189, "atoms_Å": "O 0.000 0.000 0.000; H 0.387 0.225 -0.847; H -0.106 -0.952 -0.023"}}, {"species": "H", "spin_in_ωB97M-V": "doublet"}, {"species": "OH", "spin_in_ωB97M-V": "doublet", "in_PBE0-D3(BJ)": {"bond_lengths_Å": {"O–H": [0.97]}, "atoms_Å": "O 0.000 0.000 0.000; H 0.779 0.576 -0.068"}}], "relaxed_again_in_plane_waves": {"method": "From the same search, relaxed in rev-vdW-DF2 with the spin held, and with vibrations by finite differences. Its entropy is harmonic, at 1 bar, with softer modes raised to 50 cm⁻¹.", "species": [{"species": "H2O", "in_rev-vdW-DF2": {"spin": "singlet", "entropy_at_298_K_J_per_mol_K": 189, "wavenumbers_cm⁻¹_(imaginary_as_negative)": "1594 3683 3788"}}]}, "run_times": ["search over shapes, conformers and spins, with the learned potential OrbMol-v2, 2 runs (2 to 3 atoms): 10 to 15 s each on 4 vCPUs (AMD EPYC, Intel Xeon).", "rev-vdW-DF2 relaxations and vibrations in plane waves, in the DFT code (3 atoms): 103 s on 8 vCPUs (AMD EPYC).", "single points in four functionals in plane waves, in the DFT code, 4 runs (1 to 3 atoms): 37 to 71 s each on 8 vCPUs (AMD EPYC).", "PBE0-D3(BJ) relaxations and vibrations, in the DFT code, 3 runs (1 to 3 atoms): 3 to 7 s each on 4 vCPUs (AMD EPYC).", "single points in four functionals, with PBE0's charges and bond orders, in the DFT code, 3 runs (1 to 3 atoms): 4 to 7 s each on 4 vCPUs (AMD EPYC).", "survey of the ways to fall apart, with the learned potential OrbMol-v2 (3 atoms): 16 s on 4 vCPUs (AMD EPYC).", "CCSD(T) in a triple-zeta basis, and MP2 in a quadruple-zeta one, in the DFT code, 3 runs (1 to 3 atoms): 2 to 3 s each on 4 vCPUs (AMD EPYC)."]}